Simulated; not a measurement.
{"formula": "Zn3MnCr8Se16", "space_group": "R3m", "property": "Bader charges", "method": {"name": "r²SCAN, with Bader's analysis of the density", "program": "our DFT code", "known_error": "In our tests on over 100 crystals, our DFT code's and VASP's mean charges of an element differed by 0.01 e in the median, and by about 0.3 e at most, in perchlorates, where our DFT code's match a calculation with all the electrons."}, "notes": ["Sites are numbered by element in the order of the structure's list, and are given only where an element's atoms differ by 0.05 e or more.", "A Bader charge is not an oxidation state: in a salt it's usually smaller, and in an alloy it also counts how the atoms share the space.", "Our own script averages the atoms' charges, and gives any maximum of the density on a bond between two like atoms of a non-metal or metalloid to those atoms.", "The remaining notes are on the crystal's structure and ground state.", "r²SCAN can choose the wrong magnetic order, or give one to a crystal that really has none."], "caution": "The crystal's structure or ground state is in some doubt; see the notes after the results.", "values": {"mean_charges_e": {"Zn": 0.85, "Mn": 1.15, "Cr": 1.28, "Se": -0.87}, "charges_of_unlike_sites_e": {"Se1": -0.85, "Se2": -0.86, "Se3": -0.92, "Se4": -0.86, "Se5": -0.91, "Se6": -0.85, "Se7": -0.86, "Se8": -0.86}, "mean_basin_volumes_Å3": {"Zn": 15.1, "Mn": 15.1, "Cr": 10.7, "Se": 27.8}}, "structure": {"cell": {"a": 7.472, "c": 36.609}, "sites": [["Zn", "3a", 0, 0, 0], ["Zn", "3a", 0, 0, 0.1249], ["Zn", "3a", 0, 0, 0.5], ["Mn", "3a", 0, 0, 0.6252], ["Cr", "3a", 0, 0, 0.3126], ["Cr", "3a", 0, 0, 0.8124], ["Cr", "9b", 0.1664, 0.8336, 0.3963], ["Cr", "9b", 0.1668, 0.8332, 0.8954], ["Se", "3a", 0, 0, 0.1919], ["Se", "3a", 0, 0, 0.433], ["Se", "3a", 0, 0, 0.6932], ["Se", "3a", 0, 0, 0.9326], ["Se", "9b", 0.1525, 0.8475, 0.2689], ["Se", "9b", 0.1541, 0.8459, 0.7694], ["Se", "9b", 0.1793, 0.8207, 0.0226], ["Se", "9b", 0.1793, 0.8207, 0.5222]], "relaxed_in": "r²SCAN", "starting_structure": "a calculated one from the Materials Project"}, "ground_state": {"method": "r²SCAN", "program": "our DFT code", "energy_above_hull_meV_per_atom": 0, "magnetic_order": "ferromagnetic"}, "notes_on_the_results": {"notes": ["The remaining notes are on the crystal's structure and ground state.", "Without a U, the gap in r²SCAN of a compound with moments on an open d shell can be several times too narrow."]}, "run_times": {"this_property": ["Our DFT code, r²SCAN single point with Bader charges (28 atoms, 98 k-points, spin-polarised): 2.2 min on 16 vCPUs (AMD EPYC)."]}}